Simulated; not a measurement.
{"formula": "Tl3TbEr2Te6", "space_group": "C2/m", "property": "effective masses", "method": {"name": "r²SCAN+rVV10 without spin–orbit coupling or phonons, as the bare bands' conductivity masses, averaged over each edge's carriers at 300 K", "program": "Our DFT code and BoltzTraP2 26.3.1", "known_error": "We have no test with 4f electrons in the core, and in our tests against HSE06 with spin–orbit coupling, r²SCAN's mean masses were 8% off for the electrons of 12 semiconductors and 13% off for the holes of nine, which were mostly too light."}, "notes": ["A carrier's mass is the harmonic mean over directions.", "The distance to the next band is the least at one k-point, among the states within 0.1 eV of the edge.", "Spin–orbit coupling on its heavy atoms can change the masses markedly.", "Real 4f levels, which are left out, can lie within the gap, and then take the place of a band edge.", "Coordinates of k are in the reciprocal axes of the conventional cell.", "The remaining notes are on the crystal's structure and ground state.", "Tb and Er are calculated as trivalent, with their 4f electrons held in the core, so those moments and levels are left out. Their PAW files are pslibrary's, regenerated with an added f projector that was set by agreement with VASP.", "Without spin–orbit coupling, a narrow gap in r²SCAN+rVV10 of a compound of Sb, Te, Hg or Tl can be too wide as well as too narrow.", "With spin–orbit coupling a gap in r²SCAN+rVV10 is usually too narrow, so it needn't be nearer the real one than the gap without.", "The ground state's values with spin–orbit coupling are our DFT code's without it, plus the changes that VASP finds in r²SCAN, since our DFT code can't add it with our PAW files that hold 4f electrons in the core."], "caution": "The crystal's structure or ground state is in some doubt; see the notes after the results.", "values": {"electron_mass_mₑ": 0.55, "electron_masses_by_direction_mₑ": {"along a": 0.38, "along b": 0.38, "normal to the ab plane": 4.1}, "electron_density_of_states_mass_mₑ": 3.0, "effective_density_of_conduction_states_at_300_K_per_cm3": 1.3e+20, "conduction_bottom_at": "near k = (0.53, 0.4, −0.4)", "distance_to_the_next_conduction_band_eV": 0.08, "hole_mass_mₑ": 0.22, "hole_masses_by_direction_mₑ": {"normal to the ab plane": 0.15, "along a": 0.27, "along b": 0.27}, "hole_density_of_states_mass_mₑ": 0.22, "effective_density_of_valence_states_at_300_K_per_cm3": 2.5e+18, "valence_top_at": "zone-boundary point k = (0, 0, 0.5)", "distance_to_the_next_valence_band_eV": 0.91}, "structure": {"cell": {"a": 7.596, "b": 13.155, "c": 8.478, "beta": 107.37}, "sites": [["Tl", "2a", 0, 0, 0], ["Tl", "4g", 0, 0.3346, 0], ["Tb", "2d", 0, 0.5, 0.5], ["Er", "4h", 0, 0.1668, 0.5], ["Te", "4i", 0.2346, 0, 0.7135], ["Te", "8j", 0.2398, 0.3318, 0.7145]], "relaxed_in": "r²SCAN+rVV10", "starting_structure": "a calculated one from the Alexandria database"}, "ground_state": {"method": "r²SCAN+rVV10", "program": "our DFT code", "energy_above_hull_meV_per_atom": 0, "magnetic_order_without_4f_moments": "none"}, "notes_on_the_results": {"notes": ["The remaining notes are on the crystal's structure and ground state.", "The ground state's band edges weren't searched for again with spin–orbit coupling, so its gap with that may be too wide."]}, "run_times": {"this_property": ["Our DFT code, r²SCAN+rVV10 single point with band energies, 6 runs (12 atoms, 63 k-points): from 17 s (bands at 52 k-points) to 87 s (bands at 320 k-points) on 16 vCPUs (Intel Xeon), summing to 5.9 min.", "Our DFT code, r²SCAN+rVV10 single point with band energies (12 atoms, 63 k-points, bands at 1 k-point): 43 s on 4 vCPUs (Intel Xeon).", "BoltzTraP2, band interpolation and Boltzmann transport (12 atoms, 4 bands, 697 irreducible k-points): 33 s on 4 vCPUs (Intel Xeon).", "Together these used 99 vCPU-minutes."]}}